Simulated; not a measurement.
{"formula": "Hf3Pd4Bi2Sb2", "space_group": "I-42m", "property": "electric field gradients and quadrupole couplings", "method": {"name": "r²SCAN", "program": "dft", "known_error": "In our tests on 74 crystals, 83 quadrupole couplings of various elements lay typically 10% from the measured ones, and within 25% four times in five, though small ones can be far off."}, "notes": ["The gradients are for atoms at rest. Vzz is the tensor's principal value of largest size. A coupling is the size of eQVzz/h, for the isotope's tabulated quadrupole moment Q (Stone, IAEA, INDC(NDS)-0833, 2021, and for Bi arXiv:2503.19488). A site's number counts its element's sites in the structure's order. The gradients are calculated with harder PAW data than usual, which can change the gradients at elements other than Bi by about a tenth.", "Spin–orbit coupling is left out, which can move the gradients at and beside Hf, Bi and Sb. In our tests it moved some heavy elements' by next to nothing, and Bi's in Bi₂Se₃ by over half.", "The remaining notes are on the crystal's structure and ground state.", "Without spin–orbit coupling, the gap in r²SCAN of a compound of Pb, Bi or Po can be far wider than the real one, as it is in PbTe and Bi₂Te₃."], "structure": {"cell": {"a": 6.366, "c": 12.676}, "sites": [["Hf", "2a", 0, 0, 0], ["Hf", "4d", 0, 0.5, 0.25], ["Pd", "8i", 0.2375, 0.2375, 0.1334], ["Bi", "4c", 0, 0.5, 0], ["Sb", "4e", 0, 0, 0.2608]], "relaxed_in": "r²SCAN", "starting_structure": "a calculated one from the Open Quantum Materials Database"}, "values": {"sites": {"Hf1": {"Vzz_1e21_V_per_m2": -5.53, "asymmetry": 0.0, "isotope": "177Hf", "quadrupole_coupling_size_MHz": 451, "highest_NQR_line_MHz": 96.6}, "Hf2": {"Vzz_1e21_V_per_m2": 1.83, "asymmetry": 0.0, "isotope": "177Hf", "quadrupole_coupling_size_MHz": 149, "highest_NQR_line_MHz": 32.0}, "Pd": {"Vzz_1e21_V_per_m2": null}, "Bi": {"Vzz_1e21_V_per_m2": 9.43, "asymmetry": 0.01, "Vzz_axis": "at right angles to c", "isotope": "209Bi", "quadrupole_coupling_size_MHz": 96.2, "highest_NQR_line_MHz": 16.0}, "Sb": {"Vzz_1e21_V_per_m2": -7.55, "asymmetry": 0.09, "isotope": "121Sb", "quadrupole_coupling_size_MHz": 99.1, "highest_NQR_line_MHz": 29.7}}}, "ground_state": {"method": "r²SCAN", "program": "dft", "energy_above_hull_meV_per_atom": 0, "magnetic_order": "none"}, "notes_on_the_results": {"notes": ["In 10²¹ V/m², Vzz comes out as −3.72 (asymmetry 0.52) at Pd. That isn't given as a value, since it's what is left of large parts that cancel, on which our codes have disagreed.", "Among the atoms of Bi, Vzz lies along 2 different directions.", "By Löwdin's projections, Bi's p orbital along the axis of Vzz holds 1.21 electrons, and the two across it 1.24 each on average. These counts move charge from anions to cations, so they compare only between sites with like neighbours, and to about 0.03 electron. In our tests an imbalance of under 0.2 electron followed the gradient poorly."]}, "run_times": {"this_property": ["r²SCAN single point with electric field gradients (11 atoms, 147 k-points, 800 eV cutoff): 68 s on 4 vCPUs (AMD EPYC).", "r²SCAN single point (11 atoms, 147 k-points): 29 s on 4 vCPUs (AMD EPYC).", "Together these used 6.5 vCPU-minutes."]}}